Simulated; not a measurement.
{"formula": "FrBrCl", "space_group": "I4/mmm", "property": "spin–orbit splittings at the band edges", "method": {"name": "r²SCAN with spin–orbit coupling", "program": "dft", "known_error": "In our tests on 11 semiconductors with no atom heavier than tellurium, r²SCAN's split-off energies were typically 5% under the measured ones (in Carrier and Wei, arXiv:cond-mat/0403409), while its gaps are usually too narrow, and its spin splittings have had only one test against measurement (Sakano et al., arXiv:1205.3005)."}, "notes": ["The bands, and so the gap, were made self-consistent with spin–orbit coupling, with no atom moved.", "The crystal has an inversion, which with time reversal keeps every level twofold, so no band's spins are split.", "Coordinates of k are in the reciprocal axes of the conventional cell.", "The remaining notes are on the crystal's structure and ground state.", "Nearly all the compounds of Fr from which the hull is built are copies of like elements' compounds, so a missing competing phase is likelier than usual.", "The gap of a halide in r²SCAN+rVV10 is typically 25 to 35% too narrow, by our tests."], "values": {"r²SCAN_gap_without_the_coupling_eV": 2.66, "r²SCAN_gap_with_the_coupling_eV": 2.63, "valence_top_at": "near k = (0.07, 0.07, 1)", "conduction_bottom_at": "zone-boundary point k = (0, 0, 1)", "valence_spin_splitting_meV": 0, "valence_spin_splitting_coefficient_α_eV_Å": 0, "conduction_spin_splitting_meV": 0, "conduction_spin_splitting_coefficient_α_eV_Å": 0}, "structure": {"cell": {"a": 4.824, "c": 21.459}, "sites": [["Fr", "4e", 0, 0, 0.1498], ["Br", "4e", 0, 0, 0.4429], ["Cl", "4e", 0, 0, 0.3113]], "relaxed_in": "r²SCAN+rVV10", "starting_structure": "a guess, made by putting other elements into another crystal's structure, with its cell estimated from like compounds, by learned potentials and a fit to DFT's volumes"}, "ground_state": {"method": "r²SCAN+rVV10", "program": "dft", "energy_above_hull_meV_per_atom": 23, "magnetic_order": "none"}, "notes_on_the_results": {"notes": ["Without the coupling, neither edge is a threefold level that lies clear of the other bands, so no split-off energy is given.", "The remaining notes are on the crystal's structure and ground state.", "The crystal's relaxation began in space group C2/m with 6 atoms in the primitive cell, and ended within 0.03 Å of the higher symmetry of space group I4/mmm."]}, "run_times": {"this_property": ["r²SCAN single point, 2 runs (6 atoms): 10 s (48 k-points) and 23 s (144 k-points) on 4 vCPUs (Intel Xeon).", "r²SCAN single point with band energies, 2 runs (6 atoms, 48 k-points): 14 s (bands at 23 k-points) and 21 s (bands at 63 k-points) on 4 vCPUs (Intel Xeon).", "r²SCAN+SOC single point with band energies (6 atoms, 48 k-points, with a search for the band edges over many further k-points): 91 s on 16 vCPUs (Intel Xeon).", "Together these used 29 vCPU-minutes."]}}